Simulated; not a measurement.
{"material": "amorphous SiO₂/largely crystalline HfO₂ with an oxide layer of 50% Nb and 50% Tm", "family": "dipole layers between amorphous silica and largely crystalline hafnia", "design": {"dopant": "Tm", "codopant": "Nb", "share": 50}, "added_cations_1e14_per_cm2": {"Nb": 3.63, "Tm": 3.63}, "method": "Learned potentials made this structure. NEP89 quenched the two films, and PET-MAD relaxed them, and then, with every mass set to 25 u, melted the middle of the stack at 5000 K, held it at 3200 K for 4.5 ps, cooled it to 1400 K in 9 ps and then to 100 K, and relaxed it. r²SCAN in our DFT code at 500 eV (PAW, Γ point, dipole correction) then relaxed it for up to 12 steps, towards 0.12 eV/Å. Atoms tagged 0 stayed where the potentials put them, and those tagged 2 moved as one body. The undoped stacks' and crystalline oxides' values were calculated beforehand in our DFT code, with the same PAW files. A threshold shift is the vacuum step of a blank, which is the same stack with a layer of HfO₂, less this stack's. The learned potential is poor for open 4f shells, so it melted Lu in place of Tm, and only the DFT relaxation tells the two apart. There Tm is trivalent, with its 4f electrons held in the core, so their levels are left out of the gap.", "check_against_measurements": "This method missed its check: for six elements, differences between mean shifts were 0.32 V off, where 0.25 was allowed and predicting no change gives 0.44. That supports a large change's direction, and not its size. The other quantities are unchecked. No measured shift was compared for Nb. No measured shift was compared for Tm.", "limits": "There is no silicon channel, gate metal or fixed charge, and the layer was put at the interface by hand. The potentials have no explicit long-range electrostatics. PET-MAD's energies favour large dipoles more than r²SCAN's do, so it probably exaggerates differences between layers. The slab's free faces can set its gap. The melt's height is fixed by an assumed volume for each oxide, which the added thickness mostly repeats.", "note": "This is one small glass. Its step scatters from glass to glass by 0.6 to 1.2 V, depending on the layer, so only the mean of many is a prediction. A state's shares are as our DFT code divides it among the atoms, and another division would give other shares.", "caution": "Some of these results are doubtful; see the notes after them.", "zero_of_the_shifts": "The blank only adds HfO₂ to HfO₂, which should shift nothing, yet its vacuum step lies 0.26 ± 0.05 V from that of the stack with no layer, for an unknown cause. So the zero of these shifts is unsure by about that much, and those from the blank were mostly more negative than the measured ones. This layer's mean shift is negative from the blank and positive from the stack with no layer, so the calculation doesn't show which way it moves a threshold.", "threshold_shift_of_all_cells_V": {"mean": -0.153, "standard_error": 0.073, "cells": 128, "mean_from_the_stack_with_no_layer": 0.112}, "r2SCAN": {"vacuum_step_hafnia_less_silica_eV": -1.494, "slab_gap_eV": 3.129, "highest_filled_state_shares": {"O": 0.96, "Si": 0.03, "Hf": 0.0, "Nb": 0.0, "Tm": 0.01}, "lowest_empty_state_shares": {"O": 0.31, "Si": 0.01, "Hf": 0.03, "Nb": 0.66, "Tm": 0.0}, "threshold_shift_V": 0.066, "largest_force_left_eV_per_angstrom": 0.115, "dopants": {"Nb": {"effective_coordination_number": 4.97, "oxygen_bond_angstrom": 1.947, "share_of_its_oxygens_on_Si": 0.32, "share_of_its_oxygens_on_Hf": 0.47}, "Tm": {"effective_coordination_number": 5.18, "oxygen_bond_angstrom": 2.202, "share_of_its_oxygens_on_Si": 0.47, "share_of_its_oxygens_on_Hf": 0.42}}, "Si_O_Si_bridges": 42, "oxygens_on_one_Si": 12, "O_O_bonds": 0}, "structure_from_the_learned_potentials": {"cell_angstrom": [10.5, 10.5, 30.0], "elements": "O Si Si Si O O O Si O O O Si Si O Si O Si Si Si O Si O O Si O O O Si Si O O O O O Si O O Si O O Si O O O O Si O O Si O O O O Si O Si O O O Si Si O O Si O O O O O O O O O O O O O O O Hf O O O Hf O O O Hf O O Hf O Hf O O O O Hf O O O Hf O O Hf O O Hf Hf Hf O O O Hf O Hf O O O O O Hf Hf Hf Hf O O O Hf Hf O O Hf O O O Hf Hf Hf O Hf O O O O Nb O O O O O O O O Tm Tm O O Nb Tm O O Nb O Tm O O Nb", "tags": "001111000001101110010001101001100011101001111100110101001111100011011110122121111112121212212111211222211221211221212212121221111222122211212221111111111111111111111111", "positions_angstrom": [[3.377, 3.662, 6.144], [4.443, 4.417, 7.128], [6.948, 6.192, 9.357], [5.37, 9.203, 14.48], [10.446, 6.204, 11.698], [1.566, 9.093, 16.686], [4.053, 10.207, 8.593], [3.452, 9.07, 7.59], [10.32, 10.194, 5.958], [0.429, 7.787, 7.241], [9.6, 4.135, 7.456], [2.99, 9.062, 12.361], [4.526, 10.297, 10.12], [0.727, 4.237, 5.5], [4.526, 1.612, 14.914], [3.602, 1.041, 10.611], [0.378, 7.758, 11.533], [1.226, 7.245, 8.589], [0.24, 4.218, 8.574], [4.806, 2.514, 13.599], [5.361, 7.169, 7.072], [0.87, 9.965, 8.412], [9.397, 2.346, 5.467], [9.338, 5.199, 11.099], [0.889, 1.179, 10.301], [4.699, 8.564, 6.686], [8.924, 3.569, 14.951], [9.644, 3.925, 5.869], [10.428, 0.563, 9.088], [1.847, 7.933, 12.294], [8.834, 0.484, 9.687], [4.219, 6.012, 7.005], [7.773, 5.666, 8.1], [6.551, 6.678, 6.08], [2.166, 1.24, 11.312], [6.583, 2.447, 9.67], [9.974, 4.12, 10.005], [0.819, 9.331, 6.912], [2.934, 1.4, 14.905], [2.749, 7.837, 8.428], [1.814, 3.294, 6.347], [8.152, 6.214, 10.501], [2.066, 10.498, 12.448], [3.922, 9.024, 13.673], [5.425, 0.291, 14.908], [3.853, 3.291, 12.517], [6.019, 4.172, 6.735], [0.948, 5.666, 8.686], [7.362, 1.064, 10.343], [6.127, 10.46, 10.152], [9.992, 1.498, 7.834], [9.806, 8.808, 12.08], [1.41, 1.772, 5.936], [5.365, 3.606, 9.775], [2.364, 9.515, 6.462], [7.235, 5.285, 6.59], [3.144, 4.216, 15.526], [2.388, 2.584, 12.205], [0.647, 7.92, 9.94], [9.816, 3.566, 13.569], [4.082, 5.261, 14.58], [4.112, 3.984, 8.653], [5.928, 7.349, 8.6], [10.37, 1.303, 6.253], [5.994, 5.073, 9.963], [0.555, 4.609, 13.892], [1.483, 3.366, 7.945], [7.684, 1.06, 11.909], [3.968, 9.081, 11.063], [8.952, 4.2, 12.334], [4.626, 3.327, 11.144], [8.346, 4.826, 5.474], [1.602, 1.524, 20.958], [3.3, 5.362, 22.716], [10.299, 0.111, 22.713], [8.48, 1.48, 20.765], [6.799, 7.889, 22.525], [4.793, 3.965, 20.414], [5.62, 5.51, 14.782], [3.269, 8.163, 20.406], [5.13, 6.81, 20.839], [6.71, 8.919, 13.658], [3.227, 1.358, 18.654], [10.3, 3.888, 24.101], [1.5, 6.776, 20.893], [8.548, 2.594, 24.473], [8.584, 3.964, 20.653], [1.549, 1.225, 22.995], [6.649, 1.539, 18.918], [5.049, 7.847, 24.481], [3.3, 3.887, 24.098], [8.679, 9.317, 20.387], [5.051, 1.224, 22.995], [10.238, 6.721, 18.968], [0.184, 7.043, 15.279], [9.919, 9.569, 17.952], [3.298, 2.636, 22.512], [8.479, 0.417, 18.964], [4.929, 1.453, 20.817], [1.553, 5.034, 24.532], [3.299, 0.109, 22.71], [8.549, 6.48, 23.012], [1.549, 2.594, 24.466], [6.774, 4.338, 18.977], [1.439, 5.504, 19.138], [8.55, 10.291, 24.529], [10.3, 5.364, 22.72], [6.861, 8.225, 20.357], [10.298, 9.144, 24.108], [1.497, 10.4, 18.284], [6.762, 9.593, 18.777], [5.05, 2.593, 24.467], [10.292, 2.639, 22.514], [8.526, 5.43, 19.257], [5.05, 5.033, 24.531], [10.279, 8.09, 20.446], [10.29, 7.891, 22.526], [8.547, 7.848, 24.487], [1.454, 9.205, 20.03], [6.798, 2.637, 22.513], [6.902, 6.836, 18.865], [8.549, 1.227, 22.998], [6.726, 2.894, 20.393], [5.052, 6.476, 23.009], [6.801, 3.886, 24.1], [3.56, 9.283, 18.528], [4.613, 2.298, 16.418], [9.824, 9.915, 14.87], [5.06, 0.194, 19.177], [3.3, 9.142, 24.104], [6.802, 5.362, 22.717], [1.551, 10.289, 24.526], [10.351, 2.715, 20.41], [5.048, 10.289, 24.527], [1.547, 7.848, 24.479], [8.551, 5.035, 24.533], [5.171, 5.587, 19.199], [3.146, 2.717, 20.339], [6.8, 9.142, 24.107], [1.521, 4.022, 20.555], [1.55, 6.477, 23.009], [6.8, 0.109, 22.713], [3.297, 7.887, 22.524], [8.512, 6.78, 20.887], [10.222, 4.115, 18.716], [2.76, 2.73, 16.853], [5.216, 8.303, 15.828], [3.663, 4.789, 13.075], [8.398, 5.142, 17.122], [0.827, 3.803, 16.32], [8.319, 7.982, 16.33], [1.373, 1.378, 16.793], [1.7, 6.095, 17.167], [3.023, 6.529, 14.888], [8.402, 9.971, 13.047], [1.032, 0.745, 14.518], [2.818, 3.863, 18.388], [3.229, 6.64, 19.108], [1.35, 5.561, 15.352], [3.38, 7.645, 16.941], [10.34, 2.038, 13.458], [4.86, 6.068, 17.309], [9.993, 8.618, 16.228], [5.024, 9.299, 20.64], [6.63, 6.589, 16.3], [8.749, 1.999, 17.401], [10.469, 1.152, 19.136], [9.406, 3.569, 16.79]]}, "structure_after_r2SCAN": {"cell_angstrom": [10.5, 10.5, 30.0], "elements": "O Si Si Si O O O Si O O O Si Si O Si O Si Si Si O Si O O Si O O O Si Si O O O O O Si O O Si O O Si O O O O Si O O Si O O O O Si O Si O O O Si Si O O Si O O O O O O O O O O O O O O O Hf O O O Hf O O O Hf O O Hf O Hf O O O O Hf O O O Hf O O Hf O O Hf Hf Hf O O O Hf O Hf O O O O O Hf Hf Hf Hf O O O Hf Hf O O Hf O O O Hf Hf Hf O Hf O O O O Nb O O O O O O O O Tm Tm O O Nb Tm O O Nb O Tm O O Nb", "tags": "001111000001101110010001101001100011101001111100110101001111100011011110122121111112121212212111211222211221211221212212121221111222122211212221111111111111111111111111", "positions_angstrom": [[3.377, 3.662, 6.144], [4.443, 4.417, 7.128], [6.932, 6.204, 9.341], [5.013, 9.426, 14.559], [10.369, 6.216, 11.684], [1.004, 9.402, 16.375], [4.053, 10.207, 8.593], [3.452, 9.07, 7.59], [10.32, 10.194, 5.958], [0.429, 7.787, 7.241], [9.6, 4.135, 7.456], [2.818, 9.17, 12.325], [4.481, 10.34, 10.131], [0.727, 4.237, 5.5], [4.132, 1.82, 14.996], [3.563, 1.107, 10.582], [0.256, 7.778, 11.489], [1.226, 7.245, 8.589], [0.24, 4.218, 8.574], [4.485, 2.69, 13.682], [5.361, 7.169, 7.072], [0.87, 9.965, 8.412], [9.397, 2.346, 5.467], [9.267, 5.221, 11.049], [0.848, 1.257, 10.24], [4.699, 8.564, 6.686], [8.532, 3.566, 14.769], [9.644, 3.925, 5.869], [10.428, 0.563, 9.088], [1.706, 8.019, 12.255], [8.798, 0.492, 9.674], [4.219, 6.012, 7.005], [7.773, 5.666, 8.1], [6.551, 6.678, 6.08], [2.106, 1.324, 11.252], [6.503, 2.451, 9.618], [9.945, 4.144, 9.986], [0.819, 9.331, 6.912], [2.54, 1.56, 14.919], [2.749, 7.837, 8.428], [1.814, 3.294, 6.347], [8.123, 6.288, 10.474], [1.918, 10.596, 12.36], [3.602, 9.214, 13.723], [5.024, 0.491, 15.065], [3.671, 3.433, 12.472], [6.019, 4.172, 6.735], [0.948, 5.666, 8.686], [7.319, 1.112, 10.289], [6.092, 10.467, 10.179], [9.992, 1.498, 7.834], [9.658, 8.814, 12.014], [1.41, 1.772, 5.936], [5.325, 3.628, 9.795], [2.364, 9.515, 6.462], [7.235, 5.285, 6.59], [2.625, 4.383, 15.409], [2.256, 2.703, 12.067], [0.579, 7.924, 9.907], [9.529, 3.529, 13.462], [3.595, 5.421, 14.483], [4.112, 3.984, 8.653], [5.928, 7.349, 8.6], [10.37, 1.303, 6.253], [5.997, 5.074, 9.953], [0.204, 4.636, 13.808], [1.483, 3.366, 7.945], [7.604, 1.19, 11.855], [3.886, 9.158, 11.098], [8.744, 4.197, 12.2], [4.619, 3.409, 11.204], [8.346, 4.826, 5.474], [0.93, 1.756, 20.767], [2.608, 5.612, 22.526], [9.607, 0.361, 22.523], [7.813, 1.697, 20.569], [6.107, 8.14, 22.336], [4.139, 4.182, 20.274], [5.128, 5.673, 14.701], [2.592, 8.406, 20.228], [4.467, 7.041, 20.656], [6.328, 9.145, 13.705], [2.548, 1.594, 18.481], [9.608, 4.138, 23.912], [0.812, 7.003, 20.701], [7.856, 2.845, 24.284], [7.91, 4.178, 20.481], [0.857, 1.475, 22.806], [5.994, 1.738, 18.747], [4.357, 8.097, 24.292], [2.608, 4.137, 23.909], [8.003, 9.527, 20.196], [4.359, 1.474, 22.806], [9.571, 6.911, 18.771], [-0.356, 7.173, 15.051], [9.364, 9.694, 17.799], [2.606, 2.886, 22.323], [7.816, 0.618, 18.781], [4.256, 1.676, 20.628], [0.861, 5.285, 24.343], [2.607, 0.359, 22.52], [7.858, 6.73, 22.823], [0.857, 2.844, 24.277], [6.104, 4.543, 18.795], [0.786, 5.725, 18.967], [7.858, 10.541, 24.34], [9.608, 5.614, 22.531], [6.186, 8.428, 20.161], [9.607, 9.394, 23.919], [0.832, 10.616, 18.104], [6.089, 9.792, 18.598], [4.358, 2.843, 24.278], [9.6, 2.89, 22.325], [7.867, 5.609, 19.079], [4.358, 5.284, 24.342], [9.602, 8.307, 20.236], [9.599, 8.141, 22.337], [7.855, 8.098, 24.298], [0.785, 9.431, 19.864], [6.106, 2.888, 22.324], [6.239, 7.026, 18.665], [7.857, 1.478, 22.809], [6.052, 3.106, 20.204], [4.36, 6.726, 22.82], [6.109, 4.137, 23.911], [2.871, 9.52, 18.351], [4.104, 2.549, 16.472], [9.3, 10.017, 14.738], [4.4, 0.414, 18.994], [2.608, 9.393, 23.915], [6.11, 5.613, 22.528], [0.859, 10.54, 24.337], [9.687, 2.922, 20.224], [4.356, 10.54, 24.338], [0.855, 8.098, 24.29], [7.859, 5.286, 24.344], [4.486, 5.78, 19.039], [2.477, 2.958, 20.171], [6.108, 9.392, 23.918], [0.857, 4.255, 20.393], [0.858, 6.727, 22.82], [6.108, 0.36, 22.523], [2.605, 8.137, 22.335], [7.838, 6.996, 20.691], [9.577, 4.294, 18.569], [2.18, 2.922, 16.74], [4.774, 8.491, 15.864], [3.308, 4.922, 12.959], [7.797, 5.25, 16.926], [0.29, 4.04, 16.273], [7.786, 8.094, 16.199], [0.75, 1.598, 16.614], [1.101, 6.369, 17.017], [2.527, 6.688, 14.755], [8.098, 9.946, 12.879], [0.719, 0.649, 14.506], [2.212, 4.103, 18.256], [2.576, 6.881, 18.948], [0.846, 5.717, 15.217], [2.811, 7.856, 16.782], [10.134, 2.039, 13.411], [4.197, 6.22, 17.15], [9.45, 8.711, 16.069], [4.352, 9.527, 20.455], [6.078, 6.718, 16.254], [8.11, 2.164, 17.237], [9.808, 1.337, 18.962], [8.844, 3.703, 16.626]]}, "notes_on_the_results": {"known_limit": "Where our DFT code holds a lanthanide's 4f shell in the core, it uses pslibrary's PAW files with an added f projector. That projector was set by agreement with VASP, so a repeat in VASP isn't wholly independent. "}, "run_times": ["melt and quench of 2 cells with the learned potential PET-MAD, 64 runs (168 atoms): 2,195 to 6,364 s each on 4 vCPUs (AMD EPYC, Intel Xeon).", "r²SCAN relaxation in our DFT code, 128 runs (168 atoms): 156 to 834 s each on 16 vCPUs (AMD EPYC, Intel Xeon).", "HSE06 single point in our DFT code, 4 runs (168 atoms): 662 to 961 s each on 16 vCPUs (AMD EPYC)."]}